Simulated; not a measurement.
{"formula": "Rb2NaEuBr6", "space_group": "Fm-3m", "property": "magnetic ground state among collinear orders", "method": {"name": "r²SCAN+rVV10", "program": "dft", "known_error": "On compounds whose moments are Eu's in our tests, it told rightly whether a magnet has a net moment or is an antiferromagnet in 40 of 65, gave a net moment to 25 of the 51 antiferromagnets, and gave moments to all 6 that have no magnetic order. Its competing phases and elements may have used any of our builds. Put on one zero, their energies agreed within 0.13 meV per atom in nine of ten, but about one magnetic run in fifty ended in another state."}, "notes": ["The moments are spins alone, and a site's is that within a sphere whose radius is about 0.4 of its atom's shortest bond.", "r²SCAN puts Eu's filled 4f levels too high, which narrows the gap of a compound of divalent Eu or closes it, and its volume can be 5% too small. It also binds trivalent Eu too weakly, by about 0.6 eV for each Eu atom beyond its usual error, in our test against measurement.", "Beside the open 4f shell of trivalent Ce, Eu or Yb, the gap in r²SCAN+rVV10 usually opens at the 4f levels, and was 4 to 8 times too narrow in our tests on five oxides."], "caution": "Some of these results are doubtful; see the notes after them.", "structure": {"cell": {"a": 11.236}, "sites": [["Rb", "8c", 0.25, 0.25, 0.25], ["Na", "4a", 0, 0, 0], ["Eu", "4b", 0.5, 0.5, 0.5], ["Br", "24e", 0.2497, 0, 0]], "relaxed_in": "r²SCAN+rVV10", "starting_structure": "a calculated one from the Alexandria database"}, "values": {"magnetic_order": "antiferromagnetic", "kind_of_order_is_decided_in_this_method": false, "net_moment_μB_per_formula_unit": 0.0, "site_moments_μB": {"Eu": [6.22, -6.22], "Br": [0.04, -0.04]}, "list_of_orders_from_another_structure_or_filling": [{"order": "the ground state's order (spins opposed in 1/3 of the Eu–Eu pairs at 7.88 Å)", "energy_meV_per_magnetic_atom": -0.3}, {"order": "spins opposed in all of the Eu–Eu pairs at 7.88 Å", "energy_meV_per_magnetic_atom": -0.1}, {"order": "parallel spins", "energy_meV_per_magnetic_atom": 0}]}, "ground_state": {"method": "r²SCAN+rVV10", "program": "dft", "energy_above_hull_meV_per_atom": 55}, "notes_on_the_results": {"notes": ["By their coarse meshes of k-points, the list's energies can be several meV off.", "The runs in the list of orders had another structure, spin state or filling of the orbitals than the ground state, so their energies don't measure the coupling of its spins.", "Its Eu has a moment of about 6 μB, which marks it as trivalent, or nearly so. The real trivalent ion has no moment in its ground state, since its orbital moment, which is left out here, cancels its spin. r²SCAN+rVV10 also puts its one empty majority-spin 4f level at or just above the Fermi level, which closes any real gap or makes it far too narrow.", "The magnetic order is undecided, since the lowest states are too close to rank with confidence. One of them has a net moment of 6.0 μB per formula unit, and the values are for another. Spins are opposed in half of the Eu–Eu pairs at 7.94 Å and in all at 11.24 Å. The spins form alternating (111) layers, 6.5 Å apart. With its spins parallel, the net moment is 6.00 μB per formula unit, which counts the spin outside the spheres too. The spins lie 7.9 Å or more apart and hardly couple, so they would be paramagnetic at all but the lowest temperatures.", "This is the lowest state found from ten collinear starts. The list's distances and energies, per Eu, are from rougher runs with fewer k-points, on one structure close to the final one. With the two compared states relaxed and with the full k-points, this state lies 0.3 meV per Eu below parallel spins.", "Parallel spins gain 159 meV per Eu on leaving the crystal's symmetry, under which the electrons share a degenerate level's orbitals equally. That comes from filling some of those orbitals rather than others, together with the distortion, and mostly from the filling if the atoms hardly move. The comparison of the orders allows for it.", "Spin–orbit coupling, which the search of orders leaves out, splits an f shell's levels by itself, so the real crystal may gain nothing by distorting.", "A distortion to a lower symmetry strains the crystal by up to 1.8% and shifts atoms by up to 0.04 Å, which is averaged out in the structure that is given."]}}